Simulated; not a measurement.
{"formula": "SrIrGa", "space_group": "P-6m2", "property": "plasma frequency and Fermi velocity", "method": {"name": "r²SCAN", "program": "The DFT code and BoltzTraP2 26.3.1", "known_error": "In our tests on 28 metals, its plasma frequencies missed the measured ones by 13% in the median and were mostly too high, most of all in the magnets Fe and FeSn, at 1.7 and 2.6 times the measured."}, "notes": ["BoltzTraP2 interpolated the bands from 240 irreducible k-points. The sums over the Fermi surface are at 300 K, without spin–orbit coupling. The plasma frequency is Drude's, unscreened. All electrons are taken to have one mean free path λ, which isn't calculated. Correlations that make electrons heavier are left out."], "structure": {"cell": {"a": 4.221, "c": 4.604}, "sites": [["Sr", "1a", 0, 0, 0], ["Ir", "1d", "1/3", "2/3", 0.5], ["Ga", "1f", "2/3", "1/3", 0.5]], "relaxed_in": "r²SCAN", "starting_structure": "a calculated one from the Alexandria database"}, "values": {"plasma_frequency_eV": 4.5, "rms_fermi_velocity_1e5_m_per_s": 6.84, "resistivity_times_mean_free_path_1e-16_ohm_m2": 17.4, "lowest_plasma_frequency_eV": 3.01, "highest_plasma_frequency_eV": 5.08, "resistivity_times_mean_free_path_along_best_axis_1e-16_ohm_m2": 14.6, "resistivity_times_mean_free_path_along_worst_axis_1e-16_ohm_m2": 28.3}, "ground_state": {"method": "r²SCAN", "program": "dft", "energy_above_hull_meV_per_atom": 58, "magnetic_order": "none"}, "notes_on_the_results": {"notes": ["The plasma frequency is 5.08 eV in the ab plane and 3.01 along c, with a root mean square of 4.50. On their own k-mesh, these sums have 0.39 states per eV and atom at the Fermi level.", "The resistivity times λ is 14.6 × 10⁻¹⁶ Ω m² in the ab plane and 28.3 along c, with a harmonic mean of 17.4.", "The remaining notes are on the crystal's structure and ground state.", "The crystal lies 58 meV per atom above another structure of this formula, one from OQMD in space group P4/nmm."]}, "run_times": {"this_property": ["r²SCAN single point with band energies, 3 runs (3 atoms, 900 k-points): from 7 s (bands at 96 k-points) to 17 s (bands at 240 k-points) on 4 vCPUs (Intel Xeon), summing to 40 s.", "BoltzTraP2, band interpolation and Boltzmann transport, 2 runs (3 atoms): 7 s (2 bands, 96 irreducible k-points) and 13 s (3 bands, 240 irreducible k-points) on 4 vCPUs (AMD EPYC).", "Together these used 4.0 vCPU-minutes."]}}